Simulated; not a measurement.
{"material": "Ag₃Sn with Fe on 4 of 18 Ag sites and Sb on 2 of 6 Sn sites", "family": "alloyed compounds of solder joints and wire bonds", "design": {"compound": "Ag3Sn", "pad_additive": "Fe", "pad_percent": 20, "solder_additive": "Sb", "solder_percent": 40}, "formula": "Ag7Fe2Sn2Sb", "started_from": "a measured structure of the plain compound (Fairhurst and Cohen, Acta Crystallographica B, 1972; Crystallography Open Database 9011118)", "space_group_of_that_start": "Pmmn", "method": "r²SCAN, at 0 K, with the cell and atoms relaxed and without spin–orbit coupling", "check_against_measurements": {"summary": "For plain compounds the change of volume passed its check against diffraction, where differences between two missed by 1.6 percentage points (root mean square, 106 crystals), or 2.1 for those of Fe and Co (19). So did an additive's effect on it in alloys without Fe or Co, missing by 0.8 in 10 series. The heat was compared with calorimetry on 52 crystals, and on 11 additions, whose effects it missed by 3.7 kJ for each mole of atoms, against a bar of 2.5, and the energy above rivals is unchecked.", "properties": {"change of volume": {"bar": "missed, with an error in an additive's effect of 1.01 percentage points in alloys with Fe or Co, the only ones that missed, against a bar of 1 and 1.7 for predicting no change", "least_change_taken_as_resolved": "2.2 percentage points"}, "heat of reaction": {"bar": "missed, with an error in a change of 11 kJ for each mole of atoms, against a bar of 8 and 27 for predicting no change", "least_change_taken_as_resolved": "11.1 kJ/mol of atoms"}}}, "warnings": "The compound is in the lowest of the ordered structures that were tried, which isn't always the one that is known, and it may form only when hot or under pressure. Most measured compounds of Cu, Ni, Fe and Co give out more heat than is calculated, so a positive heat needn't mean that one doesn't form. The rivals are the elements and a list of binary compounds, calculated in the same way, with no solid solutions or ternary compounds. Phonons aren't tested.", "volume_change_on_forming_from_the_solid_elements_percent": -5.61, "heat_of_formation_kJ_per_mole_of_atoms": 11.37, "energy_above_its_rivals_kJ_per_mole_of_atoms": 12.43, "rivals_lowest_mixture_by_shares_of_the_atoms": {"Ag": 0.333, "Fe": 0.167, "Ag3Sn": 0.333, "SnSb": 0.167}, "largest_move_of_an_atom_on_relaxing_angstrom": 0.33, "largest_strain_of_the_cells_shape_percent": 1.6, "passes_the_test_of_stability": false, "test_of_stability": "On relaxing, no atom moves by over 0.6 Å and the cell's shape strains by at most 12%. The crystal also lies at most 5 kJ for each mole of atoms above its rivals, or, if the compound without additives already lies above its own rivals, at most 5 kJ more than that.", "volume_cubic_angstrom_per_atom": 18.192, "density_g_per_cm3": 9.325, "structure_before_relaxing": {"cell_angstrom": [[6.9143, 0.0, 0.0], [3.1773, 6.7911, 0.0], [0.5598, 1.5459, 8.9078]], "symbols": ["Ag", "Ag", "Ag", "Ag", "Ag", "Ag", "Sn", "Sn", "Ag", "Ag", "Ag", "Fe", "Ag", "Fe", "Sb", "Sn", "Ag", "Ag", "Fe", "Ag", "Fe", "Ag", "Sb", "Sn"], "fractional_positions": [[0.88513, 0.05743, 0.94257], [0.11487, 0.44257, 0.05743], [0.30793, 0.72103, 0.02897], [0.35873, 0.44563, 0.30437], [0.4746, 0.3877, 0.8623], [0.5254, 0.1123, 0.1377], [0.72087, 0.38957, 0.11043], [0.27913, 0.11043, 0.88957], [0.5518, 0.7241, 0.2759], [0.78153, 0.10923, 0.39077], [0.9746, 0.3877, 0.3623], [0.0254, 0.1123, 0.6377], [0.14127, 0.05437, 0.19563], [0.19207, 0.77897, 0.47103], [0.38753, 0.05623, 0.44377], [0.9458, 0.7771, 0.2229], [0.21847, 0.39077, 0.60923], [0.4482, 0.7759, 0.7241], [0.64127, 0.05437, 0.69563], [0.69207, 0.77897, 0.97103], [0.80793, 0.72103, 0.52897], [0.85873, 0.44563, 0.80437], [0.0542, 0.7229, 0.7771], [0.61247, 0.44377, 0.55623]]}, "structure_after_relaxing": {"cell_angstrom": [[6.9428, -0.0214, 0.0131], [3.1695, 6.8968, -0.0614], [0.5739, 1.4819, 9.092]], "symbols": ["Ag", "Ag", "Ag", "Ag", "Ag", "Ag", "Sn", "Sn", "Ag", "Ag", "Ag", "Fe", "Ag", "Fe", "Sb", "Sn", "Ag", "Ag", "Fe", "Ag", "Fe", "Ag", "Sb", "Sn"], "fractional_positions": [[0.88976, 0.05473, 0.93711], [0.11534, 0.43867, 0.06066], [0.30744, 0.72099, 0.03445], [0.35603, 0.4556, 0.30734], [0.48352, 0.37046, 0.86016], [0.52255, 0.1169, 0.13725], [0.71751, 0.39452, 0.10729], [0.28968, 0.10295, 0.87331], [0.55189, 0.72714, 0.2869], [0.77705, 0.12587, 0.37856], [0.97518, 0.39578, 0.37214], [0.00491, 0.08561, 0.62414], [0.14612, 0.05475, 0.19229], [0.15019, 0.8033, 0.48468], [0.37531, 0.03858, 0.465], [0.9479, 0.77893, 0.23645], [0.22119, 0.39895, 0.60529], [0.46898, 0.75805, 0.7311], [0.6638, 0.04266, 0.67071], [0.69065, 0.7812, 0.97663], [0.81289, 0.75412, 0.53246], [0.87055, 0.42888, 0.79805], [0.04073, 0.73146, 0.76896], [0.62082, 0.4399, 0.55906]]}, "additives_sites": "One ordered arrangement, the lowest that the learned potential PET-MAD found on relaxing candidates. It also gave the starting volume.", "moments_from_a_parallel_start_bohr_magnetons": [-0.0, 0.0, 0.0, -0.0, -0.0, 0.0, -0.01, -0.02, -0.0, -0.0, -0.0, 2.97, 0.0, 3.0, -0.01, -0.02, -0.0, -0.01, 3.01, 0.0, 3.0, -0.0, 0.0, -0.02], "run_times": ["search of arrangements with the learned potential PET-MAD (24 atoms): 168 s on 16 vCPUs (AMD EPYC).", "r²SCAN relaxation of the cell, 2 runs (24 atoms): 5,028 to 5,366 s each on 16 vCPUs (Intel Xeon).", "r²SCAN relaxation of the cell, 3 runs (24 atoms): 2,804 to 5,621 s each on 60 vCPUs (Intel Xeon)."]}